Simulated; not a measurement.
{"formula": "Cs3YTa2O8", "space_group": "P-3m1", "property": "relaxed structure and formation energy", "method": {"name": "r²SCAN", "program": "dft", "known_error": "On oxides and halides in our tests, it missed measured formation enthalpies by 0.07 eV per atom and volumes by 1% on average. Its competing phases and elements may have used any of our builds. Put on one zero, their energies agreed within 0.13 meV per atom in nine of ten, but about one magnetic run in fifty ended in another state."}, "notes": ["A learned potential took the relaxation's first steps, and DFT finished it. No distortion of lower symmetry was looked for, except any that an order of spins or orbitals brings, so the crystal may be unstable against one.", "The values with spin–orbit coupling rest on a further run, with no atom moved. All the others leave it out.", "The hull is built from a list of measured and predicted phases of these elements, in the same method. Most of those were relaxed by a learned potential and then loosely by DFT, which in a few left the potential's cell as it was.", "In our tests the cohesive energies of 22 transition metals missed by 0.4 eV per atom on average, and a compound carries its elements' errors in proportion.", "A label such as Cs1 counts that element's sites, in the structure's order.", "The formation energy is relative to bcc Cs, hcp Y (ferromagnetic in r²SCAN, unlike the real metal; the moments lower that metal by about 40 meV per Y atom), bcc Ta and O₂ molecules.", "Our list of phases has no other structure of this formula, so none was compared.", "In a wide-gap oxide of Ti, V, Nb, Ta, Mo or W, the gap in r²SCAN is typically 0 to 15% below the measured edge of absorption, by our tests."], "structure": {"cell": {"a": 6.303, "c": 8.402}, "sites": [["Cs", "1a", 0, 0, 0], ["Cs", "2d", "1/3", "2/3", 0.2776], ["Y", "1b", 0, 0, 0.5], ["Ta", "2d", "1/3", "2/3", 0.7259], ["O", "2d", "1/3", "2/3", 0.9406], ["O", "6i", 0.1707, 0.8293, 0.6556]], "relaxed_in": "r²SCAN", "before_relaxation": {"source": "a guess, made by putting other elements into a known structure and scaling its cell", "space_group": "P-3m1", "cell": {"a": 6.352, "c": 8.466}, "sites": [["Cs", "1a", 0, 0, 0], ["Cs", "2d", "1/3", "2/3", 0.2791], ["Y", "1b", 0, 0, 0.5], ["Ta", "2d", "1/3", "2/3", 0.7263], ["O", "2d", "1/3", "2/3", 0.9409], ["O", "6i", 0.1701, 0.8299, 0.6557]]}}, "values": {"formation_energy_eV_per_atom": -2.904, "energy_above_hull_meV_per_atom": 24, "cohesive_energy_eV_per_atom": 6.1, "band_gap_eV": 5.2, "gap_is_direct": false, "least_direct_gap_eV": 5.31, "density_g_per_cm3": 5.61, "volume_Å3_per_atom": 20.65, "magnetic_order": "none", "formation_energy_with_spin_orbit_eV_per_atom": -2.903, "band_gap_with_spin_orbit_eV": 5.2, "least_direct_gap_with_spin_orbit_eV": 5.28, "dimensions_of_bonding": 3, "is_polar": false, "nearest_neighbours_Å": {"Ta–O": 1.8, "Y–O": 2.28, "Cs–O": 2.83}, "neighbours": {"Cs1": "12 O (6 at 3.44 and 6 at 3.67 Å)", "Cs2": "7 O (1 at 2.83 and 6 at 3.20 Å) [3 more O at 3.64 Å]", "Y": "6 O at 2.28 Å [YO₆ octahedron]", "Ta": "4 O (1 at 1.80 and 3 at 1.87 Å) [TaO₄ tetrahedron]", "O1": "1 Ta at 1.80 Å and 4 Cs (1 at 2.83 and 3 at 3.67 Å)", "O2": "1 Ta at 1.87 Å, 1 Y at 2.28 Å and 3 Cs (2 at 3.20 and 1 at 3.44 Å)"}, "shortest_distances_of_other_pairs_Å": {"Cs–Ta": 3.64}, "lowest_mixture_of_other_formulas": [{"formula": "Cs8Ta6O19", "space_group": "I4/m", "share_of_atoms": 0.707, "formation_energy_eV_per_atom": -2.771, "structure_is_from": "the Materials Project"}, {"formula": "Y2O3", "space_group": "Ia-3", "share_of_atoms": 0.179, "formation_energy_eV_per_atom": -3.871, "structure_is_from": "the Materials Project"}, {"formula": "Cs3TaO4", "space_group": "Pnma", "share_of_atoms": 0.114, "formation_energy_eV_per_atom": -2.432, "structure_is_from": "Alexandria"}], "energy_above_that_mixture_meV_per_atom": 24}, "notes_on_the_results": {"notes": ["Through its 6 O, Y shares corners with 6 Ta. Through its 4 O, Ta shares corners with 3 Y. That count leaves out Cs.", "No moments survive from a start with parallel spins.", "The band gap is indirect, from M to Γ. The least direct gap lies at Γ."]}, "run_times": {"relaxation_and_ground_state": ["The learned potential PET-MAD, first guess at the structure, which DFT may not use (14 atoms): 23 s on 4 vCPUs (Intel Xeon).", "r²SCAN single point, 3 runs (14 atoms): from 9 s (36 k-points) to 16 s (144 k-points) on 4 vCPUs (Intel Xeon), summing to 41 s.", "r²SCAN relaxation (14 atoms, 36 k-points, 5 steps): 14 s on 4 vCPUs (Intel Xeon).", "r²SCAN single point with band energies, 2 runs (14 atoms, 36 k-points): 14 s (bands at 21 k-points) and 23 s (bands at 46 k-points) on 4 vCPUs (Intel Xeon).", "r²SCAN+SOC single point with band energies (14 atoms, 36 k-points, bands at 9 k-points): 4 s on 16 vCPUs (AMD EPYC).", "Together these used 8.7 vCPU-minutes."]}}